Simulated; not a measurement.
{"formula": "Sr2CaSnN", "space_group": "P4/mmm", "property": "relaxed structure and formation energy", "method": {"name": "r²SCAN+rVV10", "program": "dft"}, "notes": ["A learned potential took the relaxation's first steps, and DFT finished it. No distortion of lower symmetry was looked for, except any that an order of spins or orbitals brings, so the crystal may be unstable against one.", "The values with spin–orbit coupling rest on a further run, with no atom moved. All the others leave it out.", "The hull is built from a list of measured and predicted phases of these elements, in the same method. Most of those were relaxed by a learned potential and then loosely by DFT, which in a few left the potential's cell as it was.", "The states at the Fermi level are averaged over about 0.1 eV.", "The formation energy is relative to fcc Sr (ferromagnetic in r²SCAN+rVV10, unlike the real metal; the moments lower that metal by about 8 meV per Sr atom), fcc Ca, grey Sn and N₂ molecules.", "Our list of phases has no other structure of this formula, so none was compared."], "structure": {"cell": {"a": 5.26, "c": 4.806}, "sites": [["Sr", "2e", 0, 0.5, 0.5], ["Ca", "1a", 0, 0, 0], ["Sn", "1c", 0.5, 0.5, 0], ["N", "1b", 0, 0, 0.5]], "relaxed_in": "r²SCAN+rVV10", "before_relaxation": {"source": "a calculated one from the Alexandria database", "space_group": "P4/mmm", "cell": {"a": 5.31, "c": 4.856}, "sites": [["Sr", "2e", 0, 0.5, 0.5], ["Ca", "1a", 0, 0, 0], ["Sn", "1c", 0.5, 0.5, 0], ["N", "1b", 0, 0, 0.5]]}}, "values": {"formation_energy_eV_per_atom": -0.867, "energy_above_hull_meV_per_atom": 28, "cohesive_energy_eV_per_atom": 3.74, "band_gap_eV": 0.0, "states_at_fermi_level_per_eV_per_atom": 0.57, "unenhanced_sommerfeld_coefficient_mJ_per_K2_per_mol_of_atoms": 1.34, "density_g_per_cm3": 4.35, "volume_Å3_per_atom": 26.6, "magnetic_order": "none", "formation_energy_with_spin_orbit_eV_per_atom": -0.871, "band_gap_with_spin_orbit_eV": 0.0, "states_at_fermi_level_with_spin_orbit_per_eV_per_atom": 0.55, "dimensions_of_bonding": 3, "is_polar": false, "nearest_neighbours_Å": {"Ca–N": 2.4, "Sr–N": 2.63, "Sr–Sn": 3.56}, "neighbours": {"Sr": "2 N at 2.63 Å (180° apart), 4 Ca at 3.56 Å and 4 Sn at 3.56 Å", "Ca": "2 N at 2.40 Å (180° apart), 8 Sr at 3.56 Å and 4 Sn at 3.72 Å", "Sn": "8 Sr at 3.56 Å and 4 Ca at 3.72 Å [cuboctahedron]", "N": "2 Ca at 2.40 Å and 4 Sr at 2.63 Å [NCa₂Sr₄ octahedron]"}, "shortest_distances_of_other_pairs_Å": {"Sr–Sr": 3.72}, "lowest_mixture_of_other_formulas": [{"formula": "Sr7Sn3N2", "space_group": "Pmna", "share_of_atoms": 0.429, "formation_energy_eV_per_atom": -0.853, "structure_is_from": "OQMD"}, {"formula": "Sr9Sn3N2", "space_group": "P-3m1", "share_of_atoms": 0.233, "formation_energy_eV_per_atom": -0.829, "structure_is_from": "Alexandria"}, {"formula": "Ca7Sn3N2", "space_group": "Cmmm", "share_of_atoms": 0.171, "formation_energy_eV_per_atom": -0.99, "structure_is_from": "Alexandria"}, {"formula": "Ca3N2", "space_group": "Ia-3", "share_of_atoms": 0.167, "formation_energy_eV_per_atom": -0.999, "structure_is_from": "the Materials Project"}], "energy_above_that_mixture_meV_per_atom": 28}, "notes_on_the_results": {"notes": ["Weak moments appear on a coarse mesh of k-points, but not on the finest."], "on_the_method": {"known_error": "On compounds with a large volume per atom in our tests, it missed measured formation enthalpies by 0.06 eV per atom and volumes by 1.7% on average. Its competing phases and elements may have used any of our builds. Put on one zero, their energies agreed within 0.13 meV per atom in nine of ten, but about one magnetic run in fifty ended in another state."}}, "run_times": {"relaxation_and_ground_state": ["The learned potential PET-MAD, first guess at the structure, which DFT may not use (5 atoms): 12 s on 4 vCPUs (AMD EPYC).", "r²SCAN+rVV10 single point, 11 runs: from 7 s (5 atoms, 250 k-points, light settings) to 21 s (5 atoms, 640 k-points, spin-polarised) on 4 vCPUs, summing to 2.4 min.", "r²SCAN+rVV10 single point (10 atoms, 128 k-points, spin-polarised, light settings): 12 s on 16 vCPUs (AMD EPYC).", "r²SCAN+rVV10 relaxation (5 atoms, 288 k-points, spin-polarised, 4 steps): 9 s on 16 vCPUs (AMD EPYC).", "r²SCAN+rVV10 single point with band energies (5 atoms, 320 k-points, bands at 168 k-points): 12 s on 4 vCPUs (Intel Xeon).", "r²SCAN+rVV10 single point with density of states (5 atoms, 128 k-points, 1,024-point k-mesh for the density of states): 15 s on 4 vCPUs (Intel Xeon).", "r²SCAN+rVV10+SOC single point with density of states (5 atoms, 128 k-points, 1,024-point k-mesh for the density of states): 15 s on 16 vCPUs (AMD EPYC).", "Together these used 22 vCPU-minutes."]}}